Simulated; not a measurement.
{"formula": "AcCr4Se8", "space_group": "R-3m", "property": "relaxed structure and formation energy", "method": {"name": "r²SCAN+rVV10", "program": "dft", "known_error": "On compounds with a large volume per atom in our tests, it missed measured formation enthalpies by 0.06 eV per atom and volumes by 1.7% on average."}, "notes": ["A learned potential took the relaxation's first steps, and DFT finished it. No distortion of lower symmetry was looked for, except any that an order of spins or orbitals brings, so the crystal may be unstable against one.", "The values with spin–orbit coupling rest on a further run, with no atom moved and the spins started along c. All the others leave it out.", "The hull is built from a list of measured and predicted phases of these elements, in the same method. Most of those were relaxed by a learned potential and then loosely by DFT, which in a few left the potential's cell as it was.", "In our tests the cohesive energies of 22 transition metals missed by 0.4 eV per atom on average, and a compound carries its elements' errors in proportion.", "The states at the Fermi level are averaged over about 0.1 eV.", "A label such as Cr1 counts that element's sites, in the structure's order.", "Our list of phases has no other structure of this formula, so none was compared.", "Actinium has no stable isotope, so this crystal is radioactive.", "Without a U, r²SCAN+rVV10 can turn an insulating sulfide or selenide with moments into a metal, as r²SCAN did GaV₄S₈ in our tests, though most such metals had no gap in HSE06 either.", "r²SCAN+rVV10 can give a metal moments that are too large, or that the real one lacks, and can choose the wrong order."], "caution": "Some of these results are doubtful; see the notes after them.", "values": {"formation_energy_eV_per_atom": -1.051, "energy_above_hull_meV_per_atom": 70, "cohesive_energy_eV_per_atom": 4.16, "band_gap_eV": 0.0, "states_at_fermi_level_per_eV_per_atom": 0.29, "unenhanced_sommerfeld_coefficient_mJ_per_K2_per_mol_of_atoms": 0.69, "density_g_per_cm3": 5.44, "volume_Å3_per_atom": 25.05, "magnetic_order": "ferromagnetic", "kind_of_order_is_decided_in_this_method": false, "net_moment_μB_per_formula_unit": 11.05, "formation_energy_with_spin_orbit_eV_per_atom": -1.05, "band_gap_with_spin_orbit_eV": 0.0, "states_at_fermi_level_with_spin_orbit_per_eV_per_atom": 0.29, "dimensions_of_bonding": 3, "is_polar": false, "nearest_neighbours_Å": {"Cr–Se": 2.49, "Ac–Se": 3.04}, "neighbours": {"Cr1": "6 Se at 2.49 Å [CrSe₆ octahedron]", "Cr2": "6 Se (2 at 2.54 and 4 at 2.55 Å) [CrSe₆ octahedron, angles 86 to 94°]", "Ac": "6 Se at 3.04 Å [AcSe₆ octahedron, angles 75 to 105°]", "Se1": "3 Cr at 2.54 Å", "Se2": "3 Cr (1 at 2.49 and 2 at 2.55 Å) and 1 Ac at 3.04 Å"}, "shortest_distances_of_other_pairs_Å": {"Cr–Cr": 3.63}, "lowest_mixture_of_other_formulas": [{"formula": "Cr2Se3", "space_group": "R-3", "share_of_atoms": 0.769, "formation_energy_eV_per_atom": -0.834, "structure_is_from": "the Materials Project"}, {"formula": "AcSe2", "space_group": "P2_1/c", "share_of_atoms": 0.231, "formation_energy_eV_per_atom": -2.076, "structure_is_by_analogy": true}], "energy_above_that_mixture_meV_per_atom": 70}, "structure": {"cell": {"a": 7.259, "c": 21.41}, "sites": [["Cr", "3a", 0, 0, 0], ["Cr", "9e", 0.5, 0, 0], ["Ac", "3b", 0, 0, 0.5], ["Se", "6c", 0, 0, 0.2661], ["Se", "18h", 0.1629, 0.8371, 0.0659]], "relaxed_in": "r²SCAN+rVV10", "before_relaxation": {"source": "a calculated one from the Alexandria database", "space_group": "R-3m", "cell": {"a": 7.344, "c": 21.422}, "sites": [["Cr", "3a", 0, 0, 0], ["Cr", "9e", 0.5, 0, 0], ["Ac", "3b", 0, 0, 0.5], ["Se", "6c", 0, 0, 0.2678], ["Se", "18h", 0.1636, 0.8364, 0.0653]]}}, "notes_on_the_results": {"notes": ["Through its 6 Se, Cr1 shares edges with 6 Cr, and corners with 6 Ac. Through its 6 Se, Cr2 shares edges with 6 Cr and 2 Ac. Through its 6 Se, Ac shares edges with 6 Cr, and corners with 6 Cr.", "The formation energy is relative to antiferromagnetic bcc Cr, fcc Ac and trigonal Se.", "The magnetic order is undecided, since the lowest states are too close to rank with confidence.", "Its Fermi level lies about 0.3 eV below a gap of about 0.7 eV, with 1 hole between them for every 13 atoms."]}, "run_times": {"relaxation_and_ground_state": ["The learned potential PET-OMat, first guess at the structure, which DFT may not use (13 atoms): 6 s on 4 vCPUs (AMD EPYC).", "r²SCAN+rVV10 single point, 2 runs (13 atoms): 72 s (196 k-points, light settings) and 2.5 min (50 k-points, spin-polarised) on 4 vCPUs (Intel Xeon).", "r²SCAN+rVV10 single point, 16 runs (spin-polarised): from 16 s (13 atoms, 196 k-points, light settings) to 3.1 min (26 atoms, 200 k-points) on 16 vCPUs, summing to 25 min.", "r²SCAN+rVV10 relaxation, 2 runs (spin-polarised, 6 steps): 68 s (13 atoms, 5×5×5 k-mesh) and 16 min (26 atoms, 64 k-points) on 16 vCPUs.", "r²SCAN+rVV10 single point with band energies, 2 runs (13 atoms, 400 k-points, spin-polarised): 32 s (bands at 13 k-points) and 1.7 min (bands at 90 k-points) on 16 vCPUs.", "r²SCAN+rVV10 single point with density of states (13 atoms, 4×4×4 k-mesh, 8×8×8 k-mesh for the density of states, spin-polarised): 27 s on 16 vCPUs (AMD EPYC).", "r²SCAN+rVV10+SOC single point with density of states (13 atoms, 4×4×4 k-mesh, 8×8×8 k-mesh for the density of states): 6.5 min on 16 vCPUs (Intel Xeon).", "Together these used 14 vCPU-hours."]}}